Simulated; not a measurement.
{"material": "amorphous Y₂O₃", "defect": "Zr in place of Y", "method": "These results are calculated by density functional theory, in the hybrid HSE06 unless a key names another functional. The film is modelled by 6 periodic cells, with no surface, which were chosen from 12 for a low energy and a wide gap. First the learned potential PET-MAD-S 1.6 quenched them from the melt at about 600 K/ps, with springs to keep hot anions from pairing. r²SCAN then aged each by keeping whichever of over 100 local disturbances lowered it, and r²SCAN+rVV10 relaxed it to zero stress. Plain r²SCAN then relaxed its atoms once more. Each site is a random Y atom of a cell. The film only relaxes about the defect, and isn't melted or annealed with it, so an impurity that was there during growth may be bonded otherwise. Our plane-wave PAW DFT code relaxed each charge at fixed volume and spin, first in r²SCAN (500 eV) from distorted starts and from the neighbouring charges' structures, and then in HSE06 (450 eV) from the best of those, at the k-point (¼, ¼, ¼), with Γ too for the band edges. Spin–orbit coupling and zero-point motion are left out. Charged cells have Kumagai and Oba's correction, and vertical levels that of Gake et al., both in our own code, with the film's dielectric constants from perturbation theory in r²SCAN, at Γ in one to three of its cells.", "known_error": "In our tests, mostly on vacancies, H and main-group guests in oxides and nitrides, a site's thermodynamic level in HSE06 moved by 0.05 eV in VASP at the same structures (root mean square), by 0.2 in a cell four times as large, and by 0.2 with 60% more starts, which moved a mean of six sites by 0.1. Most hardly moved, and a few by 1 eV or more. Those starts moved HSE06's vertical levels by 0.4 eV, and formation energies in both HSE06 and r²SCAN by 0.2, apart from two sites in Si₃N₄. Where we compared them, HSE06's gaps of such cells lay from about 1.5 eV under measured ones (SiO₂ and AlN) to about 1 over (Nb₂O₅), so whether a level near an edge is in a real film's gap isn't settled.", "check_against_measurements": "In HSE06, eleven vertical levels in amorphous oxides were 0.9 eV from measured absorption, photoemission and detrapping energies (root mean square), which misses our bar of 0.6, though an absorption also has the attraction that these leave out. The error in a change was 1.2 eV, against 2.1 for predicting none. HSE06's thermodynamic levels in two silicate glasses failed against redox potentials in melts: under 80% of pairs were in order, and changes were worse than predicting none. A melt compensates each charge and these cells don't, and the errors follow the defect's charge, by about 1 eV for each unit.", "definitions": "A level is the Fermi level at which two relaxed charges are equal in energy, whatever barrier lies between them. A vertical level keeps the atoms of its first charge, and has no attraction between electron and hole. Each method's edges are its own highest filled and lowest empty levels of the same cell with nothing added. They can be tail states, and they and the film's own traps can lie on the miscoordinated atoms that a fast quench leaves. U is the level at which a charge gains an electron less that at which it loses one. It is given only at sites where every carrier is on or beside the defect, and the spin on the Zr changes in both steps with no bond between anions made or broken, so its mean needn't be the difference of the mean levels. A carrier counts as spread if under about half of it lies in a sphere of 15 atoms' volume. So small a cell can't hold a shallow, hydrogen-like state. A state with no unpaired electron is spin-restricted. Each method has its own state of each charge, which is the lowest that it found, except that one with a spread carrier has to be 0.7 eV lower to count, and one with a carrier trapped elsewhere 0.5 eV. Charges that weren't tried can be lower, as the film itself can trap further carriers. A bond is any contact within 0.45 Å of the covalent radii's sum that no third atom bridges at over 80°. Formation energies have the Fermi level at the method's own valence edge, and exchange atoms with ω-Zr and hcp Y. They leave out what the glass itself gained, where undoing the defect shows a gain. If the Zr held all the change, its formal valence would be the charge plus 3. An atom's spin or share is that in its Voronoi cell.", "charges_tried": ["+1", "0", "−1"], "site": "4 of 6", "place_angstrom": [6.29, 1.05, 11.37], "bonds_of_the_Y_that_was_there_in_r2scan": "O at 2.16, O at 2.26, O at 2.27, O at 2.27, O at 2.28, O at 2.31 Å", "the_host_cells_atoms_by_number_of_bonds_in_r2scan": {"O": {"3": 7, "4": 48, "5": 8}, "Y": {"5": 6, "6": 29, "7": 7}}, "structure_before_relaxing_made_from_the_r2scan_host": {"lattice_angstrom": [[11.594, -0.158, -0.03], [-0.158, 11.712, -0.091], [-0.03, -0.091, 11.628]], "positions_angstrom": {"O1": [4.39, 6.68, 3.9], "O2": [10.88, 5.79, 2.07], "O3": [1.93, 5.05, 7.48], "O4": [9.68, 0.1, 11.37], "O5": [0.72, 8.98, 9.62], "O6": [5.37, 1.79, 9.56], "O7": [0.29, 10.9, 3.52], "O8": [0.18, 8.76, 1.19], "O9": [7.73, 2.77, 11.01], "O10": [10.01, 2.57, 5.03], "O11": [1.14, 5.57, 4.32], "O12": [6.66, 1.87, 1.87], "O13": [0.48, 2.6, 2.66], "O14": [7.68, 0.02, 6.76], "O15": [8.54, 6.79, 9.41], "O16": [3.58, 3.66, 2.06], "O17": [2.38, 5.71, 10.26], "O18": [1.54, 11.53, 9.18], "O19": [6.56, 8.72, 9.88], "O20": [8.72, 8.84, 0.97], "O21": [1.76, 1.7, 5.58], "O22": [1.97, 10.77, 6.44], "O23": [4.76, 10.24, 6.23], "O24": [10.82, 11.15, 5.95], "O25": [6.28, 10.77, 0.53], "O26": [9.21, 3.2, 2.23], "O27": [9.63, 9.56, 9.36], "O28": [0.84, 0.33, 0.73], "O29": [6.23, 0.5, 4.26], "O30": [7.48, 0.05, 9.66], "O31": [5.68, 4.64, 11.5], "O32": [7.42, 6.74, 3.65], "O33": [5.56, 7.8, 0.81], "O34": [5.82, 6.02, 9.13], "O35": [4.19, 10.88, 9.27], "O36": [10.77, 8.25, 3.87], "O37": [3.43, 8.11, 9.63], "O38": [5.31, 9.52, 3.33], "O39": [3.22, 0.29, 3.03], "O40": [2.27, 8.83, 3.68], "O41": [8.28, 9.53, 3.79], "O42": [7.39, 3.72, 4.83], "O43": [11.19, 6.35, 10.61], "O44": [7.76, 6.03, 6.47], "O45": [10.81, 8.04, 6.69], "O46": [4.17, 4.03, 8.59], "O47": [10.67, 3.0, 10.52], "O48": [2.32, 2.97, 11.19], "O49": [10.62, 0.36, 8.65], "O50": [9.75, 0.49, 2.88], "O51": [7.94, 8.93, 6.53], "O52": [10.19, 5.5, 5.2], "O53": [8.29, 3.45, 8.44], "O54": [8.42, 5.64, 0.22], "O55": [2.51, 6.45, 1.53], "O56": [10.79, 5.18, 8.13], "O57": [5.07, 7.06, 6.66], "O58": [4.27, 4.22, 5.29], "O59": [1.73, 2.42, 8.47], "O60": [4.15, 0.89, 0.37], "O61": [2.11, 7.94, 6.68], "O62": [3.02, 9.3, 0.65], "O63": [4.23, 1.31, 7.05], "Y64": [3.68, 6.21, 8.37], "Y65": [5.33, 0.02, 2.38], "Y66": [9.11, 1.6, 9.6], "Y67": [3.55, 0.23, 5.35], "Y68": [3.92, 8.02, 2.21], "Y69": [0.77, 7.26, 2.89], "Y70": [1.0, 4.16, 9.49], "Y71": [9.22, 10.59, 7.34], "Y72": [4.72, 9.48, 10.86], "Y73": [3.13, 3.23, 6.86], "Y74": [3.54, 4.79, 0.21], "Y75": [6.14, 3.82, 9.36], "Y76": [6.92, 7.51, 7.88], "Y77": [3.85, 8.34, 5.41], "Y78": [7.03, 8.42, 2.4], "Y79": [6.1, 5.54, 5.08], "Y80": [0.47, 6.19, 6.41], "Y81": [2.49, 9.68, 8.36], "Y82": [11.37, 10.82, 10.29], "Y83": [10.52, 1.73, 1.11], "Y84": [9.99, 10.01, 2.58], "Y85": [6.73, 6.69, 10.93], "Y86": [9.45, 4.77, 9.9], "Y87": [1.67, 7.62, 11.09], "Y88": [0.85, 0.73, 7.45], "Y89": [3.23, 1.34, 9.87], "Y90": [10.04, 7.06, 0.66], "Y91": [11.47, 1.03, 4.34], "Y92": [8.06, 10.09, 10.83], "Y93": [10.78, 4.19, 3.5], "Y94": [8.01, 1.88, 3.8], "Y95": [0.48, 9.55, 5.36], "Y96": [1.67, 10.49, 1.93], "Y97": [2.44, 1.93, 1.51], "Y98": [8.94, 4.13, 6.38], "Y99": [6.71, 10.37, 5.14], "Y100": [7.39, 3.91, 1.21], "Y101": [3.11, 4.91, 3.69], "Y102": [10.52, 7.62, 8.84], "Y103": [9.03, 7.47, 5.1], "Y104": [5.82, 0.15, 8.03], "Zr105": [6.29, 1.05, 11.37]}}, "gap_in_hse06_ev": 5.15, "gap_in_r2scan_ev": 4.18, "levels": [{"charges": "+1/0", "above_valence_edge_in_hse06_ev": 4.91, "below_conduction_edge_in_hse06_ev": 0.24, "above_valence_edge_in_r2scan_ev": 4.11}, {"charges": "0/−1", "above_valence_edge_in_hse06_ev": 4.8, "below_conduction_edge_in_hse06_ev": 0.35, "above_valence_edge_in_r2scan_ev": 3.9}, {"charges": "+1/−1", "above_valence_edge_in_hse06_ev": 4.86, "below_conduction_edge_in_hse06_ev": 0.29, "above_valence_edge_in_r2scan_ev": 4.01}], "vertical_levels": [{"from_charge": "0", "to_charge": "+1", "above_valence_edge_in_hse06_ev": 3.94, "below_conduction_edge_in_hse06_ev": 1.21}], "u_by_charge_in_hse06_ev": {"0": -0.11}, "states_in_hse06": [{"charge": "+1", "unpaired_electrons": 0, "lowest_of_the_charges_tried_at_fermi_levels": "below 4.86 eV", "formation_energy_in_r2scan_ev": -2.59, "correction_included_in_hse06_ev": 0.09, "bonds_of_the_added_Zr": "O at 2.05, O at 2.10, O at 2.12, O at 2.12, O at 2.12, O at 2.13 Å", "unpaired_electrons_tried_in_either_method": [0], "starts": {"HSE06": 1, "r²SCAN": 9}, "largest_force_ev_per_angstrom": 0.036, "relaxed_positions_of_atoms_that_moved_over_0.15_angstrom": {"O9": [7.55, 2.65, 10.98], "O12": [6.62, 1.82, 1.69], "O25": [6.23, 10.91, 0.42], "O29": [6.43, 0.47, 4.16], "O30": [7.35, 0.12, 9.8]}}, {"charge": "0", "unpaired_electrons": 1, "carriers": "on or beside the defect", "formation_energy_in_r2scan_ev": 1.51, "bonds_of_the_added_Zr": "O at 2.11, O at 2.16, O at 2.17, O at 2.18, O at 2.20, O at 2.22 Å", "atoms_with_most_spin": [{"atom": "Zr105", "spin": 0.48}, {"atom": "Y65", "spin": 0.1, "from_the_added_atom_angstrom": 2.9, "bonds": "O at 2.16, O at 2.25, O at 2.26, O at 2.28, O at 2.44, O at 2.55 Å"}], "other_minima": [{"uncorrected_energy_over_this_in_hse06_ev": -0.26, "unpaired_electrons": 1, "carriers": "some trapped elsewhere in the film"}], "unpaired_electrons_tried_in_either_method": [1], "starts": {"HSE06": 2, "r²SCAN": 11}, "largest_force_ev_per_angstrom": 0.031, "relaxed_positions_of_atoms_that_moved_over_0.15_angstrom": {"O29": [6.38, 0.47, 4.18]}}, {"charge": "−1", "unpaired_electrons": 0, "carriers": "on or beside the defect", "lowest_of_the_charges_tried_at_fermi_levels": "above 4.86 eV", "formation_energy_in_r2scan_ev": 5.42, "correction_included_in_hse06_ev": 0.08, "bonds_of_the_added_Zr": "O at 2.11, O at 2.11, O at 2.14, O at 2.19, O at 2.21, O at 2.27 Å", "other_minima": [{"uncorrected_energy_over_this_in_hse06_ev": 0.02, "unpaired_electrons": 2, "carriers": "some trapped elsewhere in the film"}], "unpaired_electrons_tried_in_either_method": [0, 2], "starts": {"HSE06": 2, "r²SCAN": 13}, "largest_force_ev_per_angstrom": 0.042, "relaxed_positions_of_atoms_that_moved_over_0.15_angstrom": {"O1": [4.29, 6.57, 4.0], "O6": [5.38, 1.91, 9.42], "O9": [8.09, 2.44, 11.44], "O12": [6.46, 2.03, 1.82], "O13": [0.2, 2.53, 2.5], "O16": [3.37, 3.53, 1.95], "O17": [2.54, 5.63, 10.22], "O25": [6.29, 11.21, 0.36], "O26": [8.91, 3.34, 2.48], "O28": [1.18, 0.04, 0.55], "O30": [7.43, 0.28, 9.73], "O31": [5.47, 5.68, 12.76], "O32": [7.42, 6.58, 3.91], "O33": [5.82, 8.39, 0.77], "O34": [5.71, 6.07, 9.38], "O38": [5.36, 9.14, 3.53], "O42": [7.3, 3.59, 5.24], "O44": [7.76, 5.97, 6.7], "O46": [4.76, 4.46, 7.51], "O50": [9.55, 0.5, 2.92], "O53": [8.32, 3.46, 8.6], "O58": [4.22, 3.92, 4.91], "O59": [1.9, 2.42, 8.39], "O60": [4.26, 1.0, 0.23], "O61": [2.27, 7.82, 6.81], "O62": [3.14, 9.13, 0.71], "Y64": [3.67, 6.34, 8.26], "Y65": [5.31, 0.25, 2.23], "Y68": [4.2, 7.66, 2.04], "Y73": [3.18, 3.23, 6.67], "Y74": [3.73, 4.66, 0.19], "Y75": [6.15, 3.93, 8.96], "Y78": [7.12, 8.2, 2.58], "Y79": [5.93, 5.37, 5.37], "Y83": [9.96, 1.85, 1.2], "Y85": [6.72, 6.83, 11.07], "Y94": [7.89, 1.96, 3.98], "Y96": [1.76, 10.33, 1.95], "Y97": [2.21, 1.86, 1.37], "Y100": [7.15, 4.11, 1.28], "Y101": [3.05, 4.86, 3.52], "Zr105": [6.28, 1.38, 11.26]}}]}